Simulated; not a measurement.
{"title": "On ZnF₂(110) with one added ZnF₂ unit, one Zn atom takes 1 TMEDA", "sort": "ligand addition", "process": "A model of a step in thermal atomic layer etching. Materials and reagents are varied systematically, so this pair needn't be a known or workable etch.", "surface": "ZnF₂(110) with one added ZnF₂ unit. The reacting atom is the added Zn. It starts with 5 F as neighbours, of which no F is terminal.", "notation": "Each energy is that of its equation's right side less the left, so it's negative where energy is released. What isn't in square brackets is a gas. TMEDA is tetramethylethylenediamine.", "series": [{"series": "On fluorides and fluorinated surfaces, a metal atom takes 1 TMEDA", "what_changes": "the surface", "here": "ZnF₂(110) with one added ZnF₂ unit"}, {"series": "On ZnF₂(110) with one added ZnF₂ unit, one Zn atom takes 1 of a neutral base", "what_changes": "the ligand", "here": "TMEDA"}], "method": {"slab": "The slab was cut from the crystal, at r²SCAN+rVV10's lattice, as a stoichiometric and nonpolar one whose ending the learned potential PET-MAD chose. Both its sides were relaxed in r²SCAN+rVV10 before its lowest atoms were held. One formula unit was then put on top, in the lowest place that the potential found, as a model of a rough surface. For this record DFT relaxed all but the 40 held atoms of the slab's 147 (Zn₄₉F₉₈), in a periodic cell of 13.24 by 14.13 Å at 62° (1.65 nm²) that is 30 Å high.", "dft": "Plane-wave PAW DFT in our DFT code, with a cutoff of 570 eV (around which the plane waves fade out), the Γ point alone, Gaussian smearing of 0.02 eV and a dipole correction. Each gas is one molecule in a box, at the same cutoff. Structures were converged on r²SCAN+rVV10's own forces, to 0.03 eV/Å unless a doubt says otherwise, by our optimiser, in which a learned potential only chooses the next point. Each energy is then a single point with a search for lower electronic states, magnetic ones included. The values in HSE06-D3(BJ), rev-vdW-DF2, RPBE and ωB97M-V are such single points on r²SCAN+rVV10's structures, and not those methods' own minima or saddles. RPBE has no dispersion term, so can put a state that dispersion binds, as it does a large adsorbed molecule, far too high.", "search": "Each changed surface was searched with the potential PET-MAD-S 1.6, learned from r²SCAN without spin, with D3(BJ) added, in 192 to 480 relaxations from random starts, short hot dynamics, ligands placed anew and hops of anions. Only forms in which every ligand is whole and bonded to the reacting atom, and no other metal atom has moved by over 1.6 Å, were counted. Those counts include a deeper search, from new starts and with more moves of anions, for the surface without its Zn atom and 2 F. The vacancy was also searched without the limit on moves, which gained 0.1 eV at most. Molecules' shapes and spins were searched with the learned potential OrbMol-v2. DFT relaxed the lowest one or few of each, and its own lowest is given. A lower form may exist.", "crystal": "The bulk crystal is ZnF₂ in the space group P4_2/mnm, relaxed in r²SCAN+rVV10, with a 5×5×7 mesh of k-points."}, "known_errors": ["This sort of step hasn't been checked against measurements on surfaces.", "A search with twice the effort and another seed led DFT to a form of one of the changed surfaces over 0.1 eV lower in 11 of 46 repeated cases (by up to 1.33 eV). Those repeats were made without any deeper search. On halides, slabs with 1.5 to 2.1 times the atoms changed 12 cases' energies by 0.076 eV on average (2.1% of their mean size), and by at most 0.22. VASP, on the same structures and where it found the same total moments, changed 26 cases' energies by 0.035 eV on average (1.3% of their mean size), and by at most 0.18. A finer k-mesh changed 24 cases' energies by 0.007 eV on average (0.2% of their mean size), and by at most 0.08.", "With two or more ligands on the atom, one search alone can miss a far lower form. ", "Molecules and crystals passed our check of the changes between like cases, against measured or tabulated enthalpies, which include the vibrations that these energies lack. r²SCAN+rVV10's mean errors, with their shares of the enthalpies' mean size, were 0.17 eV (5%) for 19 sublimations of halides, 0.10 eV (9%) for 13 gaseous dimers and adducts, 0.31 eV (33%) for 9 gas reactions that each exchange two to four F for Cl (half of it from InF₃ alone) and 0.33 eV (35%) for 4 reactions that form gaseous acetylacetonates. In the first two groups its values mostly lie above the enthalpies. On r²SCAN+rVV10's structures the four shares were 4, 8, 50 and 52% in HSE06-D3(BJ); 11, 10, 39 and 46% in rev-vdW-DF2; 43, 42, 41 and 53% in RPBE; 4, 5, 35 and 24% in ωB97M-V.", "Energies are electronic ones, extrapolated to no smearing, with no zero-point, thermal or entropy terms and no spin–orbit coupling. They hold for this slab and coverage, and the slab's size wasn't varied for this case.", "These are differences between minima. No barrier was calculated, nor any decomposition of the ligands, and each gas is the one written molecule, though some would condense or form larger ones."], "values": [{"quantity": "energy to take up the last ligand", "definition": "[the starting surface] + TMEDA → [the surface with 1 TMEDA on its Zn atom]", "eV": {"r²SCAN+rVV10": -2.57, "HSE06-D3(BJ)": -2.56, "rev-vdW-DF2": -2.51, "RPBE": -1.71, "ωB97M-V": -2.54}, "agreement": "The 4 methods with dispersion agree on the sign, and span 0.06 eV, or 2% of r²SCAN+rVV10's value. RPBE, without dispersion, has the same sign as r²SCAN+rVV10."}, {"quantity": "energy for the atom to leave with its ligands", "definition": "[the surface with 1 TMEDA on its Zn atom] → [the surface without its Zn atom and 2 F] + ZnF₂(TMEDA)", "eV": {"r²SCAN+rVV10": 3.19, "HSE06-D3(BJ)": 2.94, "rev-vdW-DF2": 2.66, "RPBE": 1.35, "ωB97M-V": 3.07}, "agreement": "The 4 methods with dispersion agree on the sign, and span 0.53 eV, or 17% of r²SCAN+rVV10's value. RPBE, without dispersion, has the same sign as r²SCAN+rVV10."}, {"quantity": "energy for the atom to leave as its plain halide", "definition": "[the starting surface] → [the surface without its Zn atom and 2 F] + ZnF₂", "eV": {"r²SCAN+rVV10": 2.56, "HSE06-D3(BJ)": 2.16, "rev-vdW-DF2": 1.79, "RPBE": 0.72, "ωB97M-V": 2.41}, "agreement": "The 4 methods with dispersion agree on the sign, and span 0.77 eV, or 30% of r²SCAN+rVV10's value. RPBE, without dispersion, has the same sign as r²SCAN+rVV10."}, {"quantity": "energy of the whole removal from this site", "definition": "[the starting surface] + TMEDA → [the surface without its Zn atom and 2 F] + ZnF₂(TMEDA)", "eV": {"r²SCAN+rVV10": 0.62, "HSE06-D3(BJ)": 0.39, "rev-vdW-DF2": 0.15, "RPBE": -0.36, "ωB97M-V": 0.53}, "agreement": "The 4 methods with dispersion agree on the sign, and span 0.47 eV, or 76% of r²SCAN+rVV10's value. RPBE, without dispersion, has the opposite sign to r²SCAN+rVV10."}, {"quantity": "energy of the whole removal from the bulk crystal", "definition": "[one Zn atom's share of the bulk crystal] + TMEDA → ZnF₂(TMEDA)", "eV": {"r²SCAN+rVV10": 0.91, "HSE06-D3(BJ)": 0.81, "rev-vdW-DF2": 0.53, "RPBE": 0.19, "ωB97M-V": 0.85}, "agreement": "The 4 methods with dispersion agree on the sign, and span 0.38 eV, or 42% of r²SCAN+rVV10's value. RPBE, without dispersion, has the same sign as r²SCAN+rVV10."}], "states": {"about": "All of these are r²SCAN+rVV10's, unless a key names another method. An atom's number is its place in the cell, and a bonded neighbour is any atom within about 1.3 times the sum of the covalent radii. A slab's gap and edges are those of the whole thin slab at its k-points, surface states and underside included, so they aren't the material's own. Where a molecule has no bound empty level, its LUMO is a state of its box. The dipole is the whole cell's, and is positive where its positive end is on top. Numbers differ from state to state. Positions are those of the reacting atom, its ligands and their bonded neighbours, or of the atoms around a vacancy, with the vacuum along +z.", "each": [{"state": "the starting surface", "formula": "Zn₄₉F₉₈", "bonded_neighbours_Å": {"Zn145": "F146 1.90, F147 1.90, F131 2.05, F130 2.05, F100 2.15"}, "bonds_that_tie_it_to_the_surface_Å": {"Zn145": [1.9, 1.9, 2.05, 2.05, 2.15]}, "bader_charges_e": {"Zn145": 1.5}, "gap_eV": {"r²SCAN+rVV10": 3.8, "HSE06-D3(BJ)": 5.57}, "band_edges_from_the_vacuum_eV": {"r²SCAN+rVV10": {"highest_filled": -8.2, "lowest_empty": -4.39}, "HSE06-D3(BJ)": {"highest_filled": -9.48, "lowest_empty": -3.92}}, "dipole_e_Å": 0.12, "positions_Å": "F100 11.35 7.80 13.61; F130 13.14 6.45 15.10; F131 13.14 9.15 15.11; Zn145 11.72 7.80 15.73; F146 10.47 6.38 15.80; F147 10.47 9.23 15.80"}, {"state": "the surface with 1 TMEDA on its Zn atom", "formula": "Zn₄₉C₆H₁₆N₂F₉₈", "other_starts_relaxed_by_dft_lie_higher_by_eV": [0.0, 0.06, 0.06], "bonded_neighbours_Å": {"Zn145": "F147 1.87, F146 1.87, N148 2.05, N153 2.07"}, "bonds_that_tie_it_to_the_surface_Å": {"Zn145": [1.87, 1.87]}, "ligands'_bonds_to_metal_atoms_Å": ["TMEDA: N148–Zn145 2.05, N153–Zn145 2.07"], "rise_from_its_starting_place_Å": 0.96, "bader_charges_e": {"Zn145": 1.35, "N148": -1.07, "N153": -1.07, "sum over the ligands": 0.32}, "gap_eV": {"r²SCAN+rVV10": 3.82, "HSE06-D3(BJ)": 5.13}, "band_edges_from_the_vacuum_eV": {"r²SCAN+rVV10": {"highest_filled": -6.23, "lowest_empty": -2.41}, "HSE06-D3(BJ)": {"highest_filled": -7.07, "lowest_empty": -1.94}}, "dipole_e_Å": 1.92, "positions_Å": "Zn145 10.28 7.81 16.69; F146 10.08 6.15 15.84; F147 10.26 9.46 15.82; N148 11.69 7.59 18.15; C149 12.92 8.37 17.94; C150 12.04 6.16 18.27; C151 10.97 8.08 19.35; C152 9.52 7.62 19.37; N153 8.81 8.01 18.13; C154 7.65 7.13 17.89; C155 8.36 9.41 18.17; H156 13.45 7.97 17.07; H157 12.67 9.41 17.72; H158 13.57 8.31 18.82; H159 12.71 6.00 19.12; H160 11.14 5.56 18.40; H161 12.52 5.84 17.35; H162 11.48 7.75 20.26; H163 11.01 9.17 19.32; H164 9.48 6.53 19.44; H165 9.01 8.02 20.25; H166 7.13 7.45 16.99; H167 6.96 7.16 18.74; H168 7.99 6.10 17.73; H169 9.20 10.08 18.31; H170 7.64 9.55 18.99; H171 7.88 9.66 17.22"}, {"state": "TMEDA", "formula": "C₆H₁₆N₂", "bader_charges_e": {"N6": -1.03}}, {"state": "the surface without its Zn atom and 2 F", "formula": "Zn₄₈F₉₆", "bonded_neighbours_Å": {"F100": "Zn43 2.00, Zn44 2.00, Zn24 2.08", "F130": "Zn24 1.93, Zn22 1.93", "F131": "Zn24 1.93, Zn26 1.93", "Zn43": "F87 1.96, F100 2.00, F97 2.00, F120 2.00, F123 2.00", "Zn44": "F91 1.96, F103 2.00, F100 2.00, F123 2.00, F126 2.00"}, "gap_eV": {"r²SCAN+rVV10": 3.8, "HSE06-D3(BJ)": 5.56}, "dipole_e_Å": -0.01, "positions_Å": "Zn43 9.97 6.24 13.81; Zn44 9.97 9.36 13.81; F100 11.21 7.80 13.89; F130 13.21 6.24 15.13; F131 13.22 9.36 15.13"}, {"state": "ZnF₂(TMEDA)", "formula": "ZnC₆H₁₆N₂F₂", "bonded_neighbours_Å": {"Zn1": "F2 1.81, F3 1.81, N4 2.15, N9 2.15"}, "bader_charges_e": {"Zn1": 1.33, "F2": -0.77, "F3": -0.77, "N4": -1.06, "N9": -1.06}, "homo_lumo_gap_eV": {"r²SCAN+rVV10": 5.64, "HSE06-D3(BJ)": 6.38}, "positions_Å": "Zn1 7.98 7.24 9.23; F2 9.23 6.12 8.53; F3 6.26 7.38 9.76; N4 8.26 9.06 8.12; C5 9.28 8.88 7.09; C6 6.99 9.50 7.52; C7 8.69 10.01 9.16; C8 9.67 9.37 10.13; N9 9.08 8.20 10.81; C10 10.13 7.32 11.32; C11 8.17 8.61 11.88; H12 8.94 8.13 6.38; H13 9.48 9.83 6.56; H14 10.20 8.50 7.53; H15 6.70 8.79 6.75; H16 7.08 10.49 7.07; H17 6.22 9.50 8.29; H18 7.80 10.34 9.70; H19 9.15 10.91 8.71; H20 10.01 10.12 10.86; H21 10.55 9.02 9.59; H22 9.67 6.48 11.83; H23 10.72 6.93 10.49; H24 10.78 7.85 12.03; H25 8.71 9.16 12.66; H26 7.36 9.21 11.48; H27 7.72 7.72 12.32"}, {"state": "ZnF₂", "formula": "ZnF₂", "bonded_neighbours_Å": {"Zn1": "F3 1.71, F2 1.71"}, "bader_charges_e": {"Zn1": 1.36, "F3": -0.68}}]}, "run_times": ["r²SCAN+rVV10 relaxation in our DFT code, with the learned potential PET-MAD choosing the steps, 7 runs (144 to 171 atoms): 62 to 234 s each on 16 vCPUs (AMD EPYC, Intel Xeon).", "r²SCAN+rVV10 single point in our DFT code, with a search for lower electronic states, 7 runs (144 to 171 atoms): 62 to 249 s each on 16 vCPUs (AMD EPYC, AMD EPYC 9755, Intel Xeon).", "search for low forms with the learned potential PET-MAD and D3(BJ), 6 runs (144 to 171 atoms): 1,535 to 5,389 s each on 16 vCPUs (AMD EPYC, Intel Xeon).", "rev-vdW-DF2 single point in our DFT code, with a search for lower electronic states, 4 runs (144 to 171 atoms): 82 to 203 s each on 16 vCPUs (AMD EPYC 9755, Intel Xeon).", "RPBE single point in our DFT code, with a search for lower electronic states, 4 runs (144 to 171 atoms): 43 to 172 s each on 16 vCPUs (AMD EPYC, Intel Xeon).", "HSE06-D3(BJ) single point in our DFT code, with a search for lower electronic states, 3 runs (144 to 147 atoms): 328 to 779 s each on 16 vCPUs (AMD EPYC, Intel Xeon).", "ωB97M-V single point in our DFT code, with a search for lower electronic states, 3 runs (144 to 147 atoms): 1,286 to 1,938 s each on 16 vCPUs (AMD EPYC, Intel Xeon).", "HSE06-D3(BJ) single point in our DFT code, with a search for lower electronic states (171 atoms): 28 s on one H100.", "ωB97M-V single point in our DFT code, with a search for lower electronic states (171 atoms): 54 s on one H100.", "search for a molecule's low forms with the learned potential OrbMol-v2, 3 runs (3 to 27 atoms): 10 to 72 s each on 8 vCPUs (AMD EPYC).", "r²SCAN+rVV10 relaxation of a molecule in our DFT code, with the learned potential OrbMol-v2 choosing the steps, 3 runs (3 to 27 atoms): 16 to 39 s each on 16 vCPUs (AMD EPYC).", "r²SCAN+rVV10 single point of a molecule in our DFT code, with a search for lower electronic states, 2 runs (3 to 24 atoms): 30 to 62 s each on 8 vCPUs (AMD EPYC).", "rev-vdW-DF2 single point of a molecule in our DFT code, with a search for lower electronic states, 2 runs (3 to 24 atoms): 16 to 32 s each on 8 vCPUs (AMD EPYC).", "RPBE single point of a molecule in our DFT code, with a search for lower electronic states, 2 runs (3 to 24 atoms): 10 to 18 s each on 8 vCPUs (AMD EPYC).", "HSE06-D3(BJ) single point of a molecule in our DFT code, with a search for lower electronic states (24 atoms): 14 s on one H200.", "ωB97M-V single point of a molecule in our DFT code, with a search for lower electronic states (24 atoms): 26 s on one H200.", "r²SCAN+rVV10 single point of a molecule in our DFT code, with a search for lower electronic states (27 atoms): 123 s on 16 vCPUs (Intel Xeon).", "rev-vdW-DF2 single point of a molecule in our DFT code, with a search for lower electronic states (27 atoms): 54 s on 16 vCPUs (Intel Xeon).", "RPBE single point of a molecule in our DFT code, with a search for lower electronic states (27 atoms): 32 s on 16 vCPUs (Intel Xeon).", "HSE06-D3(BJ) single point of a molecule in our DFT code, with a search for lower electronic states (27 atoms): 56 s on 16 vCPUs (AMD EPYC).", "ωB97M-V single point of a molecule in our DFT code, with a search for lower electronic states (27 atoms): 166 s on 16 vCPUs (Intel Xeon).", "HSE06-D3(BJ) single point of a molecule in our DFT code, with a search for lower electronic states (3 atoms): 22 s on 8 vCPUs (AMD EPYC).", "ωB97M-V single point of a molecule in our DFT code, with a search for lower electronic states (3 atoms): 60 s on 8 vCPUs (AMD EPYC).", "r²SCAN+rVV10 single point of the bulk crystal in our DFT code, with a search for lower electronic states (6 atoms): 3 s on 16 vCPUs (AMD EPYC).", "rev-vdW-DF2 single point of the bulk crystal in our DFT code, with a search for lower electronic states (6 atoms): 4 s on 16 vCPUs (AMD EPYC).", "RPBE single point of the bulk crystal in our DFT code, with a search for lower electronic states (6 atoms): 3 s on 16 vCPUs (AMD EPYC).", "HSE06-D3(BJ) single point of the bulk crystal in our DFT code, with a search for lower electronic states (6 atoms): 47 s on 16 vCPUs (AMD EPYC).", "ωB97M-V single point of the bulk crystal in our DFT code, with a search for lower electronic states (6 atoms): 15 s on one H200."]}